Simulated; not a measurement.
{"formula": "Ca8In2Ga", "space_group": "C2/m", "property": "electric field gradients and quadrupole couplings", "method": {"name": "r²SCAN", "program": "dft", "known_error": "These runs use the DFT code's usual PAW data, as the ground state did."}, "notes": ["The gradients are for atoms at rest. Vzz is the tensor's principal value of largest size. A coupling is the size of eQVzz/h, for the isotope's tabulated quadrupole moment Q (Stone, IAEA, INDC(NDS)-0833, 2021). A site's number counts its element's sites in the structure's order.", "Spin–orbit coupling is left out, which can move the gradients at and beside In. In our tests it moved some heavy elements' by next to nothing, and Bi's in Bi₂Se₃ by over half.", "The gradients are those of the magnetic state, whose order, uneven filling of the orbitals or slight distortion can give a site a gradient or an asymmetry that the structure's symmetry forbids. Where it makes a site's atoms differ, the largest is given. An NQR line leaves out the hyperfine field of that order, which would split it."], "caution": "Some of these results are doubtful; see the notes after them.", "structure": {"cell": {"a": 18.834, "b": 5.45, "c": 7.46, "beta": 110.54}, "sites": [["Ca", "4i", 0.0974, 0, 0.4345], ["Ca", "4i", 0.1602, 0, 0.9511], ["Ca", "4i", 0.2968, 0, 0.7067], ["Ca", "4i", 0.4774, 0, 0.2119], ["In", "4i", 0.322, 0, 0.3048], ["Ga", "2a", 0, 0, 0]], "relaxed_in": "r²SCAN", "starting_structure": "a calculated one from the Alexandria database"}, "values": {"sites": {"Ca1": {"Vzz_1e21_V_per_m2": 2.48, "asymmetry": 0.65, "isotope": "43Ca", "quadrupole_coupling_size_MHz": 2.45, "highest_NQR_line_MHz": 0.5}, "Ca2": {"Vzz_1e21_V_per_m2": -0.98, "asymmetry": 0.29, "isotope": "43Ca", "quadrupole_coupling_size_MHz": 0.969, "highest_NQR_line_MHz": 0.206}, "Ca3": {"Vzz_1e21_V_per_m2": 0.99, "asymmetry": 0.99, "isotope": "43Ca", "quadrupole_coupling_size_MHz": 0.979, "highest_NQR_line_MHz": 0.188}, "Ca4": {"Vzz_1e21_V_per_m2": 1.77, "asymmetry": 0.21, "isotope": "43Ca", "quadrupole_coupling_size_MHz": 1.74, "highest_NQR_line_MHz": 0.371}, "In": {"Vzz_1e21_V_per_m2": -7.51, "asymmetry": 0.59, "isotope": "115In", "quadrupole_coupling_size_MHz": 140, "highest_NQR_line_MHz": 22.7}, "Ga": {"Vzz_1e21_V_per_m2": 2.78, "asymmetry": 0.35, "Vzz_axis": "at 42° to its shortest bond (to Ca)", "isotope": "69Ga", "quadrupole_coupling_size_MHz": 11.5, "highest_NQR_line_MHz": 5.86}}}, "ground_state": {"method": "r²SCAN", "program": "dft", "energy_above_hull_meV_per_atom": 3, "magnetic_order": "ferromagnetic", "kind_of_order_is_decided_in_this_method": false}, "notes_on_the_results": {"notes": ["At Ca1, Ca2, Ca3, Ca4 and In, a coarser mesh of k-points may change the gradient by up to a quarter, or by 0.04 × 10²¹ V/m² where it is small.", "Where the asymmetry is near 1, Vzz's sign and axis say little.", "The remaining notes are on the crystal's structure and ground state.", "The magnetic order is undecided, since no order with opposed spins was tried. DFT often gives a metal weak moments that the real one lacks, so this one's may not be real."]}, "run_times": {"this_property": ["r²SCAN single point with electric field gradients (11 atoms, 576 k-points, spin-polarised): 2.5 min on 16 vCPUs (Intel Xeon).", "r²SCAN single point with electric field gradients on a coarser k-mesh as a check (11 atoms, 243 k-points, spin-polarised): 54 s on 16 vCPUs (Intel Xeon).", "Together these used 55 vCPU-minutes."]}}